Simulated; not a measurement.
{"formula": "KVO(SO4)2", "space_group": "P2_12_12_1", "property": "refractive index and optical absorption", "method": {"name": "r²SCAN by independent particles, moved to HSE06's gap, without excitons, local fields, phonons or spin–orbit coupling", "program": "dft", "known_error": "In our tests on 54 crystals with direct gaps over 1.2 eV, it missed the refractive index measured below the gap by 3% on average, while Abbe numbers were about a quarter too high, and absorption near the edge was often only half the measured."}, "notes": ["The onsets share the error of HSE06's gap. In our tests on 25 oxides of early transition metals to which it gave 2 to 4 eV, HSE06 missed the measured gap, mostly an edge of absorption, by 0.4 eV on average, and was usually too wide.", "The remaining notes are on the crystal's structure and ground state.", "The gap in r²SCAN is typically 20 to 30% too narrow, by our tests."], "caution": "The crystal's structure or ground state is in some doubt; see the notes after the results.", "structure": {"cell": {"a": 4.942, "b": 8.849, "c": 16.309}, "sites": [["K", "4a", 0.2721, 0.0795, 0.0535], ["V", "4a", 0.2427, 0.8412, 0.8041], ["S", "4a", 0.2513, 0.241, 0.8085], ["S", "4a", 0.2401, 0.623, 0.0737], ["O", "4a", -0.0388, 0.1537, 0.2294], ["O", "4a", 0.03, 0.0803, 0.3884], ["O", "4a", -0.0158, 0.3214, 0.7948], ["O", "4a", 0.0587, 0.4198, 0.6418], ["O", "4a", 0.2403, 0.6731, 0.8312], ["O", "4a", 0.2565, 0.7815, 0.0569], ["O", "4a", 0.2972, 0.2368, 0.8959], ["O", "4a", 0.2558, 0.0981, 0.7653], ["O", "4a", 0.2164, 0.4806, 0.5067]], "relaxed_in": "r²SCAN", "starting_structure": "a measured one from the Crystallography Open Database"}, "values": {"refractive_index_at_long_wavelengths": 1.79, "electronic_permittivity": 3.21, "refractive_index_at_589_nm": 1.86, "refractive_index_at_589_nm_by_polarisation": {"along a": 1.93, "along b": 1.79, "along c": 1.84}, "birefringence_at_long_wavelengths": 0.08, "birefringence_at_589_nm": 0.139, "abbe_number": 15, "onset_of_direct_absorption_at_1_per_μm_eV": 3.23, "onset_above_band_gap_eV": 0.01, "onset_of_direct_absorption_at_10_per_μm_eV": 3.66, "direct_absorption_at_589_nm_per_μm": 0, "efficiency_of_an_ideal_solar_cell_0.5_μm_thick_by_direct_absorption_percent": 2.6}, "ground_state": {"method": "r²SCAN", "program": "dft", "energy_above_hull_meV_per_atom": 0, "magnetic_order": "none"}, "notes_on_the_results": {"notes": ["Every transition is moved up by 1.27 eV, which makes the least direct gap 3.22 eV, as in HSE06. That is also its band gap.", "The transition across r²SCAN's least direct gap, at Γ, is weak: its Kane energy 2|p|²/m is 0.07 eV, as a mean over polarisations (0.16 along a, 0.00 along b and 0.05 along c). That is summed over the 4 transitions within about 0.03 eV of the lowest. The first transition at that point whose mean Kane energy is 1 eV or more lies 0.71 eV higher.", "Some polarisation reaches 1 per μm at 3.22 eV, and at 3.60 eV all of them do, a spread of 0.38 eV. By axis, it is first reached at 3.22 eV along a, 3.60 eV along b and 3.25 eV along c.", "Up to 10 eV, the mean ε₂, smoothed by 0.1 eV, has 5 peaks, of which the lowest in energy and the most prominent are 2.9 at 4.0 eV, 2.1 at 5.9 eV, 2.6 at 6.8 eV and 2.2 at 7.8 eV.", "The remaining notes are on the crystal's structure and ground state.", "The crystal's relaxation moved far from the starting structure."]}, "run_times": {"this_property": ["HSE06 single point with band energies (52 atoms, 18 k-points, bands at 6 k-points): 53 s on 32 vCPUs (AMD EPYC).", "r²SCAN single point with independent-particle optics (52 atoms, 24 k-points, 349 bands, k·p interpolation between the k-points): 94 s on 16 vCPUs (AMD EPYC).", "r²SCAN single point with independent-particle optics (52 atoms, 24 k-points, 1 k-point for the optics, 93 empty bands): 51 s on 16 vCPUs (AMD EPYC).", "Together these used 67 vCPU-minutes."]}}